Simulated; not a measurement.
{"material": "PdCu₃ on AlN(0001)", "family": "contacts to nitride semiconductors", "design": {"semiconductor": "AlN", "face": "(0001)", "contact": "PdCu3"}, "name": "PdCu₃ on AlN(0001)", "semiconductor": "AlN", "semiconductor_face": "(0001)", "contact": "PdCu3", "contact_structure": "relaxed from COD 5910109", "contact_space_group": "Pm-3m", "spin": "none, so any magnetic order is left out", "terminating_element": null, "segregated_element": null, "method": "Periodic cells of alternating semiconductor and contact, each with two interfaces and its own orientation of the contact, which takes the strain. The learned potential PET-MAD chose each cell's endings and arrangement. Our DFT code then relaxed all but the semiconductor's middle in r²SCAN (PAW, 480 eV). A barrier joins r²SCAN's Fermi level to the bulk's HSE06 band edges through the electrostatic potential in that middle, with spin–orbit coupling in the valence edge. It is the named face's, and the interface energy is the mean of that face's and the opposite one's. The interface energy is against the bulk semiconductor and the strained contact, whose strain energy is the learned potential's, at the chemical potentials given, which are in the middle of any range that is left free, and against the pure element for any added atoms. That with no reservoir has each cell at the potentials that favour it least, of those that the two crystals allow. A relaxation has settled once its forces are under 0.12 eV/Å and the next step promises under 0.03 eV, or once they are under 0.35 eV/Å and two steps have gained under 0.03 eV.", "check_against_measurements": {"summary": "This method failed its comparison with measurements on such contacts. Against published electron barriers of 13 contacts on GaN and AlN, it was 1.16 eV off (root mean square), though studies of n-type and p-type layers differ by more than that among themselves. Within one study, the difference between two contacts was 1.00 eV off, which is worse than the 0.42 eV of predicting none. AlGaN₂, BN, most compounds and interface energies are unchecked. That comparison came before the search was made to favour stoichiometric faces, and a rerun of most of its cases was still worse than predicting none. The calculated gaps of GaN and AlN are 3.15 and 5.61 eV, against a measured 3.43 (Liu et al., MRS Proceedings) and 6.02 (Physical Review B 82, 075208, 2010). So these values are this method's, and aren't known to be a real contact's.", "properties": {}}, "notes": ["on this polar face the barrier is rough, as the potential's slope in the semiconductor's middle is followed in a straight line to the face", "every interface is clean and at 0 K; the search lets the outer 3 to 4 Å of each crystal mix, which for a reactive metal can take up most or all of the contact, as that may be only 11 Å thick", "the search is short and can miss the lowest arrangement, and the barriers have no image lowering or band bending", "the k-mesh is shifted to leave out the zone's centre, so states at a band's very edge aren't sampled; a negative barrier means that the Fermi level lies in the band, and its size is rough", "VASP supplied the band edges' small steps from the k-mesh to the true extrema, and the spin–orbit shift", "in choosing the cells, any more or less N than a stoichiometric face has was priced at whichever end of the semiconductor's range of chemical potentials favours it least", "the search could add or remove outer atoms, so the element that meets the contact needn't be the one that usually ends this face"], "electron_barrier_eV": 2.64, "hole_barrier_eV": 2.97, "hse06_band_gap_eV": 5.61, "interface_energy_J_per_m2": 1.9, "interface_energy_with_no_reservoir_J_per_m2": 1.9, "values_are": "means over the cells", "cells_without_a_result": 0, "barrier_standard_error_eV": 0.19, "barrier_standard_error_is": "from the 0.27 eV by which such a contact's cells usually scatter", "chemical_potentials_against_the_elements_eV": {"Al": -1.63, "N": -1.63, "Pd": -0.2, "Cu": -0.07}, "cells": [{"contact_face": "(100)", "contact_strains_percent": [3.6, -0.3], "area_angstrom2": 41.8, "formula": "Al45Cu36N45Pd12", "electron_barrier_eV": 2.55, "hole_barrier_eV": 3.06, "interface_energy_J_per_m2": 1.84, "rough_electron_barrier_at_the_opposite_face_eV": 3.61, "k_mesh": [6, 4, 1], "largest_force_eV_per_angstrom": 0.11, "relaxation_settled": true, "thickest_mixed_layer_angstrom": 0.0, "contact_atoms": 48, "contact_atoms_over_3.6_angstrom_from_the_semiconductors": 36, "structure_from_the_learned_potential": {"lattice_angstrom": [[0.0, 5.38, 0.0], [-7.765, -2.69, 0.0], [-3.045, -1.013, 37.13]], "species": ["Cu", "Cu", "Pd", "Pd", "Cu", "Pd", "Cu", "Cu", "Cu", "Cu", "Cu", "Cu", "N", "N", "N", "N", "N", "Al", "Al", "Al", "Al", "Al", "N", "N", "N", "N", "N", "Al", "Al", "Al", "Al", "Al", "N", "N", "N", "N", "N", "Al", "Al", "Al", "Al", "Al", "N", "N", "N", "N", "N", "Al", "Al", "Al", "Al", "Al", "N", "N", "N", "N", "N", "Al", "Al", "Al", "Al", "Al", "N", "N", "N", "N", "N", "Al", "Al", "Al", "Al", "Al", "N", "N", "N", "N", "N", "Al", "Al", "Al", "Al", "Al", "N", "N", "N", "N", "N", "Al", "Al", "Al", "Al", "Al", "N", "N", "N", "N", "N", "Al", "Al", "Al", "Al", "Al", "Pd", "Pd", "Pd", "Cu", "Cu", "Cu", "Cu", "Cu", "Cu", "Cu", "Cu", "Cu", "Cu", "Cu", "Cu", "Pd", "Pd", "Pd", "Cu", "Cu", "Cu", "Cu", "Cu", "Cu", "Cu", "Cu", "Cu", "Pd", "Pd", "Pd", "Cu", "Cu", "Cu", "Cu", "Cu", "Cu"], "cartesian_positions_angstrom": [[-2.07, 1.44, -13.898], [-7.233, 1.442, -13.897], [-7.241, -1.238, -13.89], [-2.06, 4.141, -13.888], [-4.651, -1.214, -13.881], [-4.65, 1.456, -13.873], [-3.296, 0.142, -12.09], [-6.014, 0.144, -12.089], [-0.643, 0.013, -12.085], [-0.899, 2.697, -12.085], [-5.892, 2.878, -12.04], [-3.412, 2.885, -12.035], [-4.659, 2.692, -10.315], [-1.559, 2.684, -10.23], [-7.761, 2.683, -10.227], [-6.212, -0.014, -10.178], [-3.106, -0.014, -10.179], [-3.107, 1.774, -9.667], [-6.213, 1.774, -9.667], [-4.659, -0.908, -9.664], [-7.765, -0.911, -9.66], [-1.554, 4.469, -9.66], [-3.113, 1.797, -7.765], [-6.205, 1.797, -7.765], [-4.659, -0.908, -7.757], [-0.005, 1.79, -7.754], [-1.548, 4.48, -7.754], [-3.106, -0.003, -7.182], [-6.212, -0.003, -7.182], [-7.763, 2.688, -7.174], [-1.555, 2.688, -7.174], [-4.659, 2.689, -7.164], [-6.212, -0.0, -5.275], [-3.107, -0.0, -5.275], [-4.659, 2.688, -5.267], [0.0, -0.002, -5.271], [-1.554, 2.687, -5.271], [0.0, 1.792, -4.686], [-4.66, -0.897, -4.686], [-6.213, 1.791, -4.683], [-1.554, 4.482, -4.686], [-3.106, 1.791, -4.683], [0.0, 1.793, -2.781], [-4.659, -0.897, -2.781], [-6.212, 1.793, -2.781], [-1.553, 4.483, -2.781], [-3.106, 1.793, -2.781], [-6.212, 0.0, -2.193], [-3.106, 0.0, -2.193], [-4.659, 2.69, -2.193], [0.0, 0.0, -2.193], [-1.553, 2.69, -2.193], [-6.212, 0.0, -0.294], [-3.106, 0.0, -0.294], [-4.659, 2.69, -0.294], [0.0, 0.0, -0.294], [-1.553, 2.69, -0.294], [0.0, 1.793, 0.294], [-4.659, -0.897, 0.294], [-6.212, 1.793, 0.294], [-1.553, 4.483, 0.294], [-3.106, 1.793, 0.294], [0.0, 1.793, 2.193], [-4.659, -0.897, 2.193], [-6.212, 1.793, 2.193], [-1.553, 4.483, 2.193], [-3.106, 1.793, 2.193], [-6.212, 0.0, 2.781], [-3.106, 0.0, 2.781], [-4.659, 2.69, 2.781], [0.0, 0.0, 2.781], [-1.553, 2.69, 2.781], [-6.212, 0.0, 4.69], [-3.107, 0.001, 4.688], [-4.659, 2.69, 4.688], [-0.0, 0.001, 4.686], [-1.554, 2.69, 4.689], [-0.0, 1.794, 5.265], [-4.658, -0.897, 5.266], [-6.213, 1.795, 5.262], [-1.553, 4.485, 5.262], [-3.107, 1.794, 5.265], [-1.548, 4.488, 7.173], [-6.215, 1.798, 7.172], [-3.109, 1.791, 7.181], [-4.655, -0.899, 7.183], [-0.0, 1.798, 7.181], [-6.209, 0.008, 7.737], [-1.558, 2.698, 7.738], [-3.098, -0.003, 7.745], [-4.665, 2.685, 7.746], [-7.764, -2.685, 7.749], [-6.202, 0.006, 9.662], [-1.567, 2.696, 9.663], [-3.098, -0.019, 9.68], [-4.669, 2.668, 9.683], [-7.763, -2.676, 9.682], [-4.658, -0.905, 10.257], [-0.005, 1.819, 10.257], [-3.111, 1.783, 10.272], [-1.527, 4.477, 10.331], [-6.237, 1.785, 10.34], [-5.09, 3.102, 12.418], [-2.533, 0.43, 12.426], [-7.694, 0.512, 12.455], [-7.694, -2.207, 12.53], [-2.509, 3.125, 12.569], [-5.116, 0.427, 12.576], [-6.398, -0.918, 14.252], [-1.225, 1.776, 14.254], [-3.819, -0.909, 14.277], [-3.806, 1.784, 14.283], [-1.23, 4.495, 14.284], [-6.394, 1.808, 14.288], [-5.109, 0.439, 16.07], [-2.515, 3.13, 16.071], [-7.695, -2.246, 16.076], [-5.102, 3.135, 16.082], [-2.52, 0.443, 16.079], [-7.693, 0.432, 16.056], [-6.402, -0.903, 17.867], [-3.814, 1.786, 17.87], [-1.222, 4.472, 17.865], [-3.811, -0.902, 17.871], [-1.224, 1.788, 17.867], [-6.403, 1.784, 17.865], [-5.107, 0.441, 19.659], [-2.518, 3.131, 19.658], [-7.695, -2.25, 19.657], [-5.108, 3.132, 19.662], [-2.515, 0.442, 19.662], [-7.694, 0.439, 19.659], [-6.406, -0.904, 21.458], [-3.815, 1.784, 21.452], [-1.22, 4.475, 21.454], [-3.812, -0.906, 21.452], [-1.221, 1.788, 21.459], [-6.406, 1.787, 21.455]]}, "structure_relaxed_in_r2scan": {"lattice_angstrom": [[0.0, 5.38, 0.0], [-7.765, -2.69, 0.0], [-3.044, -1.028, 37.102]], "species": ["Cu", "Cu", "Pd", "Pd", "Cu", "Pd", "Cu", "Cu", "Cu", "Cu", "Cu", "Cu", "N", "N", "N", "N", "N", "Al", "Al", "Al", "Al", "Al", "N", "N", "N", "N", "N", "Al", "Al", "Al", "Al", "Al", "N", "N", "N", "N", "N", "Al", "Al", "Al", "Al", "Al", "N", "N", "N", "N", "N", "Al", "Al", "Al", "Al", "Al", "N", "N", "N", "N", "N", "Al", "Al", "Al", "Al", "Al", "N", "N", "N", "N", "N", "Al", "Al", "Al", "Al", "Al", "N", "N", "N", "N", "N", "Al", "Al", "Al", "Al", "Al", "N", "N", "N", "N", "N", "Al", "Al", "Al", "Al", "Al", "N", "N", "N", "N", "N", "Al", "Al", "Al", "Al", "Al", "Pd", "Pd", "Pd", "Cu", "Cu", "Cu", "Cu", "Cu", "Cu", "Cu", "Cu", "Cu", "Cu", "Cu", "Cu", "Pd", "Pd", "Pd", "Cu", "Cu", "Cu", "Cu", "Cu", "Cu", "Cu", "Cu", "Cu", "Pd", "Pd", "Pd", "Cu", "Cu", "Cu", "Cu", "Cu", "Cu"], "cartesian_positions_angstrom": [[-2.067, 1.446, -13.892], [-7.234, 1.446, -13.888], [-7.244, -1.23, -13.876], [-2.058, 4.15, -13.875], [-4.651, -1.199, -13.885], [-4.65, 1.463, -13.861], [-3.288, 0.145, -12.087], [-6.017, 0.143, -12.087], [-0.624, 0.034, -12.073], [-0.915, 2.716, -12.073], [-5.872, 2.882, -12.049], [-3.425, 2.877, -12.047], [-4.659, 2.693, -10.31], [-1.556, 2.692, -10.22], [-7.763, 2.692, -10.218], [-6.21, -0.009, -10.182], [-3.108, -0.009, -10.182], [-3.106, 1.779, -9.664], [-6.212, 1.78, -9.664], [-4.659, -0.904, -9.666], [-7.764, -0.903, -9.655], [-1.554, 4.477, -9.656], [-3.112, 1.798, -7.761], [-6.205, 1.797, -7.762], [-4.659, -0.907, -7.756], [-0.003, 1.792, -7.749], [-1.55, 4.482, -7.749], [-3.107, -0.002, -7.177], [-6.21, -0.002, -7.177], [-7.763, 2.69, -7.17], [-1.555, 2.69, -7.169], [-4.659, 2.69, -7.161], [-6.211, 0.001, -5.272], [-3.107, 0.001, -5.272], [-4.659, 2.688, -5.263], [0.001, -0.002, -5.268], [-1.554, 2.688, -5.267], [0.001, 1.793, -4.685], [-4.659, -0.896, -4.684], [-6.212, 1.792, -4.681], [-1.554, 4.483, -4.685], [-3.106, 1.792, -4.681], [0.0, 1.793, -2.781], [-4.659, -0.897, -2.781], [-6.212, 1.793, -2.781], [-1.553, 4.483, -2.781], [-3.106, 1.793, -2.781], [-6.212, 0.0, -2.193], [-3.106, 0.0, -2.193], [-4.659, 2.69, -2.193], [0.0, 0.0, -2.193], [-1.553, 2.69, -2.193], [-6.212, 0.0, -0.294], [-3.106, 0.0, -0.294], [-4.659, 2.69, -0.294], [0.0, 0.0, -0.294], [-1.553, 2.69, -0.294], [0.0, 1.793, 0.294], [-4.659, -0.897, 0.294], [-6.212, 1.793, 0.294], [-1.553, 4.483, 0.294], [-3.106, 1.793, 0.294], [0.0, 1.793, 2.193], [-4.659, -0.897, 2.193], [-6.212, 1.793, 2.193], [-1.553, 4.483, 2.193], [-3.106, 1.793, 2.193], [-6.212, 0.0, 2.781], [-3.106, 0.0, 2.781], [-4.659, 2.69, 2.781], [0.0, 0.0, 2.781], [-1.553, 2.69, 2.781], [-6.211, 0.004, 4.69], [-3.106, 0.004, 4.688], [-4.659, 2.694, 4.687], [-0.0, 0.005, 4.686], [-1.554, 2.694, 4.689], [-0.0, 1.797, 5.269], [-4.658, -0.893, 5.27], [-6.213, 1.799, 5.266], [-1.552, 4.489, 5.266], [-3.108, 1.797, 5.269], [-1.551, 4.494, 7.172], [-6.214, 1.804, 7.172], [-3.111, 1.8, 7.18], [-4.655, -0.891, 7.181], [-0.001, 1.802, 7.178], [-6.21, 0.013, 7.748], [-1.557, 2.703, 7.75], [-3.099, 0.006, 7.759], [-4.666, 2.694, 7.761], [-7.764, -2.682, 7.761], [-6.204, 0.011, 9.652], [-1.563, 2.702, 9.655], [-3.1, -0.003, 9.677], [-4.666, 2.684, 9.683], [-7.764, -2.679, 9.675], [-4.66, -0.884, 10.272], [-0.002, 1.817, 10.259], [-3.106, 1.802, 10.287], [-1.532, 4.48, 10.329], [-6.234, 1.786, 10.336], [-5.09, 3.09, 12.409], [-2.532, 0.418, 12.425], [-7.695, 0.478, 12.444], [-7.694, -2.242, 12.538], [-2.506, 3.116, 12.58], [-5.118, 0.417, 12.583], [-6.398, -0.936, 14.248], [-1.224, 1.761, 14.251], [-3.818, -0.927, 14.274], [-3.809, 1.771, 14.281], [-1.227, 4.483, 14.279], [-6.396, 1.795, 14.278], [-5.109, 0.429, 16.066], [-2.515, 3.12, 16.069], [-7.695, -2.258, 16.077], [-5.106, 3.122, 16.067], [-2.52, 0.432, 16.063], [-7.693, 0.423, 16.04], [-6.402, -0.908, 17.856], [-3.813, 1.777, 17.857], [-1.22, 4.463, 17.852], [-3.811, -0.911, 17.858], [-1.223, 1.781, 17.856], [-6.404, 1.772, 17.853], [-5.106, 0.434, 19.648], [-2.518, 3.123, 19.647], [-7.695, -2.256, 19.646], [-5.11, 3.122, 19.649], [-2.515, 0.433, 19.65], [-7.695, 0.435, 19.649], [-6.404, -0.909, 21.442], [-3.812, 1.776, 21.438], [-1.222, 4.469, 21.443], [-3.812, -0.917, 21.438], [-1.221, 1.783, 21.442], [-6.403, 1.78, 21.444]]}}, {"contact_face": "(111)", "contact_strains_percent": [3.6, 3.6], "area_angstrom2": 25.1, "formula": "Al27Cu21N27Pd7", "electron_barrier_eV": 2.73, "hole_barrier_eV": 2.88, "interface_energy_J_per_m2": 1.96, "rough_electron_barrier_at_the_opposite_face_eV": 3.33, "k_mesh": [6, 6, 1], "largest_force_eV_per_angstrom": 0.111, "relaxation_settled": true, "thickest_mixed_layer_angstrom": 0.0, "contact_atoms": 28, "contact_atoms_over_3.6_angstrom_from_the_semiconductors": 20, "structure_from_the_learned_potential": {"lattice_angstrom": [[0.0, 5.38, 0.0], [-4.659, -2.69, 0.0], [1.387, 0.11, 37.116]], "species": ["Pd", "Cu", "Cu", "Cu", "Cu", "Cu", "Cu", "Cu", "N", "N", "N", "Al", "Al", "Al", "N", "N", "N", "Al", "Al", "Al", "N", "N", "N", "Al", "Al", "Al", "N", "N", "N", "Al", "Al", "Al", "N", "N", "N", "Al", "Al", "Al", "N", "N", "N", "Al", "Al", "Al", "N", "N", "N", "Al", "Al", "Al", "N", "N", "N", "Al", "Al", "Al", "N", "N", "N", "Al", "Al", "Al", "Pd", "Pd", "Cu", "Cu", "Pd", "Cu", "Cu", "Cu", "Cu", "Cu", "Cu", "Pd", "Cu", "Cu", "Cu", "Pd", "Cu", "Cu", "Cu", "Pd"], "cartesian_positions_angstrom": [[-3.088, 3.554, -14.146], [-0.698, 2.208, -14.099], [-0.783, 4.837, -14.096], [-3.117, 0.916, -14.098], [-2.125, 2.316, -12.11], [-2.477, -0.368, -12.114], [-4.646, -2.042, -12.111], [-4.627, 0.854, -12.062], [-3.108, -0.0, -10.246], [-1.548, 2.682, -10.237], [-0.003, 5.372, -10.232], [-1.554, 4.477, -9.661], [-3.106, 1.789, -9.66], [-4.658, -0.902, -9.66], [-1.553, -0.9, -7.762], [-3.106, 1.79, -7.761], [-4.657, -0.896, -7.761], [0.0, -0.001, -7.175], [-1.553, 2.687, -7.174], [-3.104, -0.002, -7.172], [-3.105, -0.002, -5.271], [0.0, -0.001, -5.272], [-1.554, 2.688, -5.272], [-0.0, 1.792, -4.682], [-1.552, 4.482, -4.682], [-3.107, 1.792, -4.682], [0.0, 1.793, -2.781], [-1.553, 4.483, -2.781], [-3.106, 1.793, -2.781], [-3.106, 0.0, -2.193], [0.0, 0.0, -2.193], [-1.553, 2.69, -2.193], [-3.106, 0.0, -0.294], [0.0, 0.0, -0.294], [-1.553, 2.69, -0.294], [0.0, 1.793, 0.294], [-1.553, 4.483, 0.294], [-3.106, 1.793, 0.294], [0.0, 1.793, 2.193], [-1.553, 4.483, 2.193], [-3.106, 1.793, 2.193], [-3.106, 0.0, 2.781], [0.0, 0.0, 2.781], [-1.553, 2.69, 2.781], [-3.105, 0.003, 4.69], [-0.0, -0.0, 4.686], [-1.552, 2.69, 4.686], [0.0, 1.793, 5.266], [-1.552, 4.483, 5.267], [-3.106, 1.798, 5.268], [-4.657, -0.898, 7.176], [-1.553, 4.481, 7.178], [-3.106, 1.804, 7.181], [-3.106, 0.008, 7.738], [-1.546, 2.689, 7.752], [-0.007, 0.001, 7.754], [-3.105, 0.023, 9.651], [-1.529, 2.679, 9.685], [-0.027, -0.003, 9.688], [-3.11, 1.826, 10.276], [-4.615, -0.903, 10.283], [-1.598, -0.912, 10.282], [-3.177, -1.702, 12.456], [-3.22, 0.956, 12.619], [-0.912, 2.365, 12.642], [-0.874, -0.377, 12.666], [-0.152, 0.989, 14.719], [-2.485, 2.307, 14.711], [-0.132, 3.669, 14.722], [-2.466, -0.383, 14.73], [-1.697, 0.968, 16.784], [-4.03, 2.326, 16.782], [-4.022, -0.374, 16.789], [-1.691, 3.651, 16.79], [-3.255, -1.716, 18.86], [-0.917, 2.308, 18.863], [-0.918, -0.37, 18.86], [-3.25, 0.975, 18.848], [-0.14, 3.654, 20.919], [-2.473, -0.362, 20.919], [-2.483, 2.314, 20.919], [-0.143, 0.969, 20.957]]}, "structure_relaxed_in_r2scan": {"lattice_angstrom": [[0.0, 5.38, 0.0], [-4.659, -2.69, 0.0], [1.395, 0.122, 37.075]], "species": ["Pd", "Cu", "Cu", "Cu", "Cu", "Cu", "Cu", "Cu", "N", "N", "N", "Al", "Al", "Al", "N", "N", "N", "Al", "Al", "Al", "N", "N", "N", "Al", "Al", "Al", "N", "N", "N", "Al", "Al", "Al", "N", "N", "N", "Al", "Al", "Al", "N", "N", "N", "Al", "Al", "Al", "N", "N", "N", "Al", "Al", "Al", "N", "N", "N", "Al", "Al", "Al", "N", "N", "N", "Al", "Al", "Al", "Pd", "Pd", "Cu", "Cu", "Pd", "Cu", "Cu", "Cu", "Cu", "Cu", "Cu", "Pd", "Cu", "Cu", "Cu", "Pd", "Cu", "Cu", "Cu", "Pd"], "cartesian_positions_angstrom": [[-3.084, 3.561, -14.141], [-0.686, 2.212, -14.095], [-0.781, 4.836, -14.094], [-3.122, 0.93, -14.096], [-2.106, 2.336, -12.11], [-2.502, -0.356, -12.112], [-4.641, -2.057, -12.108], [-4.627, 0.86, -12.074], [-3.109, 0.003, -10.241], [-1.548, 2.689, -10.231], [-0.002, 5.376, -10.226], [-1.554, 4.483, -9.66], [-3.104, 1.793, -9.661], [-4.658, -0.899, -9.66], [-1.553, -0.898, -7.758], [-3.107, 1.791, -7.758], [-4.658, -0.895, -7.757], [-0.0, 0.0, -7.171], [-1.554, 2.689, -7.17], [-3.105, -0.001, -7.168], [-3.106, -0.0, -5.269], [-0.0, -0.0, -5.27], [-1.553, 2.69, -5.27], [-0.0, 1.793, -4.681], [-1.553, 4.483, -4.681], [-3.106, 1.793, -4.681], [0.0, 1.793, -2.781], [-1.553, 4.483, -2.781], [-3.106, 1.793, -2.781], [-3.106, 0.0, -2.193], [0.0, 0.0, -2.193], [-1.553, 2.69, -2.193], [-3.106, 0.0, -0.294], [0.0, 0.0, -0.294], [-1.553, 2.69, -0.294], [0.0, 1.793, 0.294], [-1.553, 4.483, 0.294], [-3.106, 1.793, 0.294], [0.0, 1.793, 2.193], [-1.553, 4.483, 2.193], [-3.106, 1.793, 2.193], [-3.106, 0.0, 2.781], [0.0, 0.0, 2.781], [-1.553, 2.69, 2.781], [-3.104, -0.001, 4.688], [0.001, -0.003, 4.684], [-1.55, 2.687, 4.685], [0.002, 1.789, 5.268], [-1.551, 4.479, 5.268], [-3.104, 1.794, 5.269], [-4.654, -0.906, 7.174], [-1.55, 4.474, 7.174], [-3.102, 1.795, 7.177], [-3.102, -0.001, 7.745], [-1.542, 2.681, 7.761], [-0.003, -0.008, 7.763], [-3.098, 0.011, 9.645], [-1.525, 2.668, 9.677], [-0.018, -0.017, 9.679], [-3.101, 1.812, 10.284], [-4.61, -0.915, 10.286], [-1.588, -0.923, 10.294], [-3.206, -1.699, 12.463], [-3.246, 0.965, 12.633], [-0.935, 2.367, 12.664], [-0.914, -0.382, 12.699], [-0.157, 1.001, 14.722], [-2.493, 2.325, 14.72], [-0.137, 3.678, 14.743], [-2.474, -0.377, 14.742], [-1.695, 0.978, 16.777], [-4.036, 2.341, 16.78], [-4.025, -0.365, 16.79], [-1.695, 3.661, 16.793], [-3.256, -1.7, 18.853], [-0.913, 2.319, 18.852], [-0.917, -0.356, 18.85], [-3.249, 0.992, 18.832], [-0.129, 3.666, 20.895], [-2.47, -0.343, 20.892], [-2.481, 2.327, 20.893], [-0.142, 0.982, 20.934]]}}], "run_times": ["structure search with the learned potential PET-MAD, 2 runs (82 to 138 atoms): 473 to 1,046 s each on 16 vCPUs (AMD EPYC).", "r²SCAN relaxation in our DFT code, 2 runs (82 to 138 atoms): 142 to 241 s each on 16 vCPUs (AMD EPYC).", "r²SCAN single point in our DFT code (138 atoms): 1,019 s on 16 vCPUs (AMD EPYC).", "r²SCAN single point in our DFT code (82 atoms): 87 s on 16 vCPUs (AMD EPYC)."]}